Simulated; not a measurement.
{"formula": "YF3", "space_group": "Pnma", "property": "band gap under pressure", "method": {"name": "r²SCAN, from cells of slightly less and more volume with the shape and atoms relaxed, at 0 K", "program": "dft", "known_error": "In our tests of r²SCAN on nine mostly stiff crystals without moments, the gap's dE/d ln V was on average 1.0 eV from the measured one and its dE/dP 7 meV per GPa, though a soft crystal's error per GPa can be many times that."}, "notes": ["The remaining notes are on the crystal's structure and ground state.", "The gap of a halide in r²SCAN is typically 25 to 35% too narrow, by our tests."], "values": {"gap_slope_with_pressure_meV_per_GPa": 49.7, "gap_slope_with_log_volume_eV": -5.77, "least_direct_gap_slope_with_log_volume_eV": -5.77, "hydrostatic_bulk_modulus_GPa": 116}, "structure": {"cell": {"a": 6.376, "b": 6.863, "c": 4.377}, "sites": [["Y", "4c", 0.1311, 0.25, 0.062], ["F", "4c", 0.4774, 0.25, 0.9118], ["F", "8d", 0.1653, 0.5632, 0.8796]], "relaxed_in": "r²SCAN", "starting_structure": "a measured one from the Crystallography Open Database"}, "ground_state": {"method": "r²SCAN", "program": "dft", "energy_above_hull_meV_per_atom": 0, "band_gap_eV": 8.67, "magnetic_order": "none"}, "notes_on_the_results": {"notes": ["With 2% less and more volume (steps of 0.02 in ln V), and the shape and atoms relaxed, the pressure changes by +2.56 and −2.08 GPa, which is a bulk modulus of 116 GPa. Each 1% of volume changes a by 0.02%, b by 0.30% and c by 0.67%.", "The r²SCAN gap changes by +121 meV when squeezed and by −110 meV when stretched, so dE/d ln V is −5.77 eV and dE/dP is 49.7 meV per GPa.", "The gap stays direct, so the least direct gap has nearly the same slope."]}, "run_times": {"this_property": ["r²SCAN relaxation in a fixed cell, 8 runs (16 atoms, 192 k-points): from 9 s (1 step) to 25 s (5 steps) on 16 vCPUs, summing to 2.6 min.", "r²SCAN single point with band energies, 3 runs (16 atoms, 48 k-points, bands at 55 k-points): 15 s each on 4 vCPUs (AMD EPYC), summing to 45 s.", "Together these used 44 vCPU-minutes."]}}